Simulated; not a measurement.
{"formula": "Cs3(B12H12)Cl", "space_group": "R-3m", "property": "large polarons", "method": {"name": "r²SCAN, by Fröhlich's model and Feynman's solution of it, from the band masses, the Born charges and the vibrations at Γ", "program": "dft", "known_error": "In our tests on six simple semiconductors and halides, the electrons' coupling lay within 20% of the value that follows from measurements in five (listed by Devreese, arXiv:cond-mat/0004497) and was half of it in CuCl (whose measured phonon we took from memory), and holes, edges of d or f bands and compounds of Pb, Bi or Po weren't tested."}, "notes": ["Masses are in electron masses, at the polar phonons' energy from each band edge, and α is the Fröhlich coupling. The model leaves out short-range forces, which can trap a carrier whatever its α.", "Here k is in the reciprocal vectors of the cell that is given.", "The remaining notes are on the crystal's structure and ground state.", "The gap in r²SCAN is typically 20 to 30% too narrow, by our tests."], "structure": {"cell": {"a": 10.387, "c": 11.784}, "sites": [["Cs", "9d", 0.5, 0, 0.5], ["B", "18h", 0.0569, 0.9431, 0.3862], ["B", "18h", 0.0922, 0.9078, 0.5271], ["H", "18h", 0.0976, 0.9024, 0.306], ["H", "18h", 0.1575, 0.8425, 0.5473], ["Cl", "3a", 0, 0, 0]], "relaxed_in": "r²SCAN", "starting_structure": "a calculated one from the Materials Project"}, "values": {"electron_frohlich_coupling": 3.37, "electron_polaron_binding_meV": 58, "electron_polaron_mass_m_e": 0.91, "hole_frohlich_coupling": null, "hole_polaron_binding_meV": null, "hole_polaron_mass_m_e": null, "mean_longitudinal_polar_phonon_meV": 16}, "ground_state": {"method": "r²SCAN", "program": "dft", "energy_above_hull_meV_per_atom": 0, "magnetic_order": "none"}, "notes_on_the_results": {"notes": ["ε∞ is 2.83 and ε₀ is 5.54, and 1/ε∞ − 1/ε₀, as a mean over directions, is 0.172. The longitudinal polar modes that screen most lie at about 15 meV.", "Electrons, at Γ: the conductivity mass is 0.43, and α uses ⟨√m⟩² = 0.43. Summed over the polar modes, α is 3.37, and with a mean phonon of 16 meV the length √(ħ/2mω) is 23.2 Å. The polaron is bound by 58.2 meV, and its mass is 0.91. Another valley at a point near k = (0, 1, 0.5), 0.15 eV further from the gap, is left out.", "Holes, at the zone-boundary point k = (0.5, 0, 0.5): the conductivity mass is 3.9, and α uses ⟨√m⟩² = 3.8, over 2 bands. Summed over the polar modes, α is 10.10, and with a mean phonon of 16 meV the length √(ħ/2mω) is 7.8 Å. The polaron is bound by 225 meV, and its mass is 730. With the band's anisotropy, the coupling adds to the polaron's mass, to first order, as α = 12.68 would in a round band. The bands' mixing, which is left out, would make the polaron heavier. By direction and band, the masses run from about 1.1 to 28 or more, so one mass stands for them only roughly. The polaron's binding and mass are unsure, since so strongly coupled a carrier may well trap itself and hop, which a large polaron's model doesn't describe. The conductivity mass and the polaron's mass are unsure, since they depend on how the band is interpolated and averaged between the calculated directions. None of these numbers for the holes counts as a value, since in r²SCAN another valley at Γ, or a flat stretch of the band, lies within 0.05 eV of their edge, and the model leaves that out.", "Each band within 0.12 eV of an edge is calculated out to 0.4 Å⁻¹ from it, and interpolated smoothly between the calculated directions. The conductivity mass is from the carriers' mean squared speed in those bands, by Boltzmann's weights. Their kT is set to two fifths of the phonons' energy, so that a parabolic band's current would be carried at that energy.", "For the coupling and the range of masses, a band is taken as a parabola in each direction, which understates α and the polaron's mass where it flattens further out. Where it doesn't reach the phonons' energy, the parabola is fitted where it comes nearest to that, and is rough. In the coupling, a split-off band counts by its Boltzmann factor at 300 K, or is left out if it's over 0.04 eV away and flat in some direction. A polaron's mass is the conductivity mass times the factor that Feynman's whole solution gives for the ellipsoid that best fits its band."]}, "run_times": {"this_property": ["r²SCAN DFPT Γ-point phonons, permittivity and Born charges with their ground state (28 atoms, 32 k-points, further k-points of its own for the field's response): 31 s on 16 vCPUs (AMD EPYC).", "r²SCAN single point with band energies, 2 runs (28 atoms, 32 k-points): 11 s (bands at 98 k-points) and 21 s (bands at 56 k-points) on 16 vCPUs (AMD EPYC).", "r²SCAN single point with band energies, 5 runs (28 atoms, 32 k-points): from 10 s to 14 s (both of those: bands at 10 k-points) on 4 vCPUs (Intel Xeon), summing to 56 s.", "Together these used 21 vCPU-minutes."]}}